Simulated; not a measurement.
{"formula": "Au5Sb", "space_group": "C2/m", "property": "Mössbauer parameters", "of": {"nucleus": "121Sb"}, "method": {"name": "r²SCAN", "program": "dft", "known_error": "In our tests its isomer shifts missed 16 measured ones by 0.5 mm/s on average, and its quadrupole couplings missed 83 measured ones of various elements, three of them Sb's, by 10% in the median."}, "notes": ["The parameters are for atoms at rest. Velocities are for the γ ray of 37.13 keV. The coupling is eQVzz, for the ground level's tabulated quadrupole moment Q of −543 mb (Stone, IAEA, INDC(NDS)-0833, 2021).", "The isomer shift is against InSb, from the density at the nucleus by a straight line that is fitted to the measured shifts of 16 sites. In our tests that line put InSb itself at +0.47 mm/s, and not at zero. How well it ranks similar crystals hasn't been tested.", "Spin–orbit coupling is left out, which can move the gradients at and beside Au and Sb. In our tests it moved some heavy elements' by next to nothing, and Bi's in Bi₂Se₃ by over half."], "caution": "Some of these results are doubtful; see the notes after them.", "values": {"sites": {"Sb": {"isomer_shift_mm_per_s": -3.94, "quadrupole_coupling_mm_per_s": -2.13, "Vzz_1e21_V_per_m2": 4.86, "asymmetry": 0.22, "Vzz_axis": "towards a neighbouring Au"}}}, "structure": {"cell": {"a": 9.436, "b": 4.033, "c": 6.256, "beta": 108.52}, "sites": [["Au", "2a", 0, 0, 0], ["Au", "4i", 0.3329, 0, 0.1554], ["Au", "4i", 0.3294, 0, 0.674], ["Sb", "2c", 0, 0, 0.5]], "relaxed_in": "r²SCAN", "starting_structure": "a calculated one from the Alexandria database"}, "ground_state": {"method": "r²SCAN", "program": "dft", "energy_above_hull_meV_per_atom": 91, "magnetic_order": "none"}, "notes_on_the_results": {"notes": ["At Sb, a coarser mesh of k-points changes the quadrupole coupling by 0.19 mm/s.", "By Löwdin's projections, Sb's valence shell holds 1.90 s and 3.46 p electrons, of which the p orbital along the axis of Vzz holds 1.14 electrons, and the two across it 1.16 each on average. These counts move charge from anions to cations, so they compare only between sites with like neighbours, and to about 0.03 electron. In our tests an imbalance of under 0.2 electron followed the gradient poorly. In a few test crystals an s electron was worth about −19 mm/s of shift, and a p electron +1.", "The remaining notes are on the crystal's structure and ground state.", "Another structure of this formula, one from Alexandria in space group P-62m, lies 8 meV per atom below the crystal."]}, "run_times": {"this_property": ["r²SCAN single point with electric field gradients, 2 runs (6 atoms): 19 s (1,920 k-points) and 34 s (3,840 k-points) on 16 vCPUs (Intel Xeon).", "r²SCAN single point (6 atoms, 864 k-points): 77 s on 4 vCPUs (Intel Xeon).", "Together these used 19 vCPU-minutes."]}}